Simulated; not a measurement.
{"formula": "Ag2NiF4", "space_group": "Pbam", "property": "phonon spectrum", "method": {"name": "harmonic phonons by finite displacements in r²SCAN+U", "program": "The DFT code for the forces and phonopy 4.13 for the interpolation, with our own scripts for the force constants and sums", "known_error": "In our tests of r²SCAN on magnetic insulators, mostly with a U, the highest optical frequency at Γ, without any longitudinal shift, was typically 1% from the measured one and at worst 35% (17 crystals), and the entropy, which lacks the spins' part, up to 22% too low (4)."}, "notes": ["The force constants are from frozen waves at 10 distinct wavevectors, on a superlattice that is at least 12 Å across.", "The LO–TO splitting is from Born charges and ε∞ found by perturbation theory with PBEsol+U, on the crystal as relaxed in PBEsol+U, with a U of 6.2 eV on Ni, so the longitudinal modes and the highest frequency are less sure than the rest.", "The optical frequencies at Γ are without the shift of the longitudinal modes.", "The sums over the modes are given whether or not the crystal survives to each temperature, and leave out anharmonicity, thermal expansion and the spins' part.", "An instability between the calculated wavevectors could be missed, as could a weak one to a uniform strain.", "The Debye temperature is that of a Debye spectrum with the same mean frequency, and can lie far from the usual one, which rests on the sound waves.", "The dispersion's lines are in the reciprocal axes of the conventional cell, and run from Γ up to the wave that doubles the primitive cell. A point with * is interpolated, which is least sure for the lowest branches, and can make a real mode imaginary. At ζ = 0 the longitudinal modes have their shift for that direction.", "Wavevectors q are in the reciprocal axes of the conventional cell.", "The remaining notes are on the crystal's structure and ground state.", "In our tests on five chlorides and bromides, the gap in r²SCAN with a U was up to 1.5 eV too narrow. We have tested no fluoride, whose gap may be several eV too narrow.", "r²SCAN+U can choose the wrong magnetic order, or give one to a crystal that really has none."], "caution": "The crystal's structure or ground state is in some doubt; see the notes after the results.", "values": {"has_imaginary_modes": false, "highest_frequency_cm-1": 452, "optical_frequencies_at_gamma_cm-1": [40, 42, 53, 56, 56, 65, 67, 68, 80, 90, 113, 121, 128, 152, 156, 157, 180, 184, 185, 191, 213, 244, 255, 260, 260, 279, 279, 298, 318, 321, 352, 353, 360, 367, 372, 414, 435, 436, 440], "highest_longitudinal_frequency_at_gamma_cm-1": 452, "frequencies_at_zone_boundary_cm-1": {"q = (0, 1/2, 0)": [27, 27, 30, 30, 51, 51, 56, 56, 72, 72, 75, 75, 85, 85, 141, 141, 156, 156, 167, 167, 184, 184, 206, 206, 250, 250, 260, 260, 279, 279, 315, 315, 338, 338, 352, 352, 383, 383, 435, 435, 443, 443], "q = (1/2, 1/2, 0)": [35, 35, 48, 48, 49, 49, 52, 52, 80, 80, 81, 81, 125, 125, 130, 130, 138, 138, 157, 157, 175, 175, 198, 198, 257, 257, 276, 276, 280, 280, 294, 294, 346, 346, 352, 352, 384, 384, 441, 441, 449, 449], "q = (1/2, 0, 0)": [35, 35, 45, 45, 48, 48, 62, 62, 79, 79, 81, 81, 119, 119, 127, 127, 140, 140, 158, 158, 175, 175, 198, 198, 258, 258, 278, 278, 280, 280, 293, 293, 334, 334, 352, 352, 407, 407, 438, 438, 443, 443], "q = (0, 0, 1/2)": [51, 56, 56, 58, 77, 85, 85, 97, 99, 101, 103, 106, 131, 135, 138, 156, 161, 170, 177, 184, 198, 213, 232, 240, 241, 256, 258, 282, 290, 299, 306, 307, 310, 317, 343, 345, 399, 406, 406, 407, 407, 417], "q = (1/2, 0, 1/2)": [54, 54, 73, 73, 75, 75, 77, 77, 92, 92, 97, 97, 148, 148, 148, 148, 162, 162, 190, 190, 215, 215, 234, 234, 240, 240, 282, 282, 292, 292, 299, 299, 319, 319, 347, 347, 397, 397, 400, 400, 415, 415], "q = (0, 1/2, 1/2)": [55, 55, 56, 56, 81, 81, 95, 95, 96, 96, 104, 104, 135, 135, 144, 144, 165, 165, 193, 193, 197, 197, 229, 229, 250, 250, 278, 278, 293, 293, 302, 302, 314, 314, 345, 345, 401, 401, 406, 406, 414, 414], "q = (1/2, 1/2, 1/2)": [56, 56, 64, 64, 72, 72, 85, 85, 94, 94, 96, 96, 147, 147, 149, 149, 164, 164, 189, 189, 213, 213, 236, 236, 241, 241, 277, 277, 298, 298, 300, 300, 318, 318, 345, 345, 397, 397, 404, 404, 413, 413]}, "dispersion_cm-1": {"(ζ, 0, 0)": {"ζ = 0": [0, 0, 0, 40, 42, 53, 56, 56, 65, 67, 68, 80, 90, 113, 123, 128, 152, 156, 157, 184, 185, 187, 191, 213, 250, 255, 260, 279, 279, 279, 299, 318, 321, 352, 353, 360, 367, 414, 431, 436, 440, 452], "ζ = 1/4*": [21, 25, 43, 47, 48, 50, 54, 66, 68, 75, 80, 81, 86, 119, 121, 128, 144, 148, 162, 174, 180, 187, 189, 208, 253, 257, 265, 279, 279, 282, 292, 309, 325, 343, 351, 352, 388, 423, 423, 439, 441, 449], "ζ = 1/2": [35, 35, 45, 45, 48, 48, 62, 62, 79, 79, 81, 81, 119, 119, 127, 127, 140, 140, 158, 158, 175, 175, 198, 198, 258, 258, 278, 278, 280, 280, 293, 293, 334, 334, 352, 352, 407, 407, 438, 438, 443, 443]}, "(0, ζ, 0)": {"ζ = 0": [0, 0, 0, 40, 42, 56, 56, 62, 65, 67, 68, 80, 90, 121, 128, 138, 152, 156, 157, 180, 184, 185, 191, 213, 244, 260, 260, 260, 279, 279, 313, 318, 321, 352, 353, 360, 372, 384, 435, 436, 439, 440], "ζ = 1/4*": [14, 16, 28, 37, 39, 56, 56, 63, 64, 69, 70, 78, 87, 104, 137, 140, 153, 158, 159, 177, 181, 185, 198, 211, 245, 256, 260, 261, 279, 279, 313, 317, 327, 351, 352, 353, 378, 385, 435, 436, 439, 443], "ζ = 1/2": [27, 27, 30, 30, 51, 51, 56, 56, 72, 72, 75, 75, 85, 85, 141, 141, 156, 156, 167, 167, 184, 184, 206, 206, 250, 250, 260, 260, 279, 279, 315, 315, 338, 338, 352, 352, 383, 383, 435, 435, 443, 443]}, "(0, 0, ζ)": {"ζ = 0": [0, 0, 0, 40, 42, 53, 56, 56, 65, 67, 68, 90, 91, 113, 121, 128, 152, 156, 157, 180, 184, 185, 191, 244, 251, 255, 260, 260, 279, 279, 299, 318, 321, 352, 360, 367, 372, 400, 414, 435, 436, 440], "ζ = 1/4*": [38, 49, 53, 55, 64, 66, 67, 74, 78, 84, 95, 109, 110, 119, 152, 155, 158, 171, 177, 178, 188, 199, 225, 236, 236, 249, 275, 275, 276, 284, 306, 308, 315, 323, 346, 348, 399, 405, 406, 417, 428, 429], "ζ = 1/2": [51, 56, 56, 58, 77, 85, 85, 97, 99, 101, 103, 106, 131, 135, 138, 156, 161, 170, 177, 184, 198, 213, 232, 240, 241, 256, 258, 282, 290, 299, 306, 307, 310, 317, 343, 345, 399, 406, 406, 407, 407, 417]}}, "density_of_states": {"bin_width_cm-1": 25, "percent_of_modes": [0, 4, 12, 9, 6, 5, 8, 6, 3, 5, 7, 6, 6, 4, 3, 4, 6, 5]}, "mean_frequency_cm-1": 212, "mean_frequency_by_element_cm-1": {"Ag": 87, "Ni": 234, "F": 270}, "debye_temperature_of_the_mean_frequency_K": 407, "widest_gap_cm-1": 0, "zero_point_energy_meV_per_atom": 39.5, "vibrational_free_energy_meV_per_atom": {"50 K": 39, "100 K": 35, "200 K": 17, "298 K": -10, "600 K": -136, "1000 K": -361}, "vibrational_entropy_J_per_K_mol_atoms": {"50 K": 4.1, "100 K": 10.9, "200 K": 22.6, "298 K": 31.1, "600 K": 47.5, "1000 K": 60.0}, "isochoric_heat_capacity_J_per_K_mol_atoms": {"50 K": 6.8, "100 K": 13.2, "200 K": 20.0, "298 K": 22.4, "600 K": 24.2, "1000 K": 24.7}, "isochoric_specific_heat_at_298_K_J_per_g_K": 0.447, "mean_on_site_force_constant_N_per_m": {"Ag": 62, "Ni": 238, "F": 93}, "rms_displacement_along_one_axis_at_298_K_Å": {"Ag": 0.129, "Ni": 0.094, "F": 0.122}, "rms_displacement_along_one_axis_at_0_K_Å": {"Ag": 0.047, "Ni": 0.042, "F": 0.065}, "rms_displacement_by_axis_at_298_K_Å": {"Ag": {"a": 0.103, "b": 0.139, "c": 0.141}, "Ni": {"a": 0.091, "b": 0.103, "c": 0.088}, "F": {"a": 0.118, "b": 0.13, "c": 0.118}}}, "structure": {"cell": {"a": 6.213, "b": 9.48, "c": 3.064}, "sites": [["Ag", "4g", 0.0433, 0.3444, 0], ["Ni", "2b", 0, 0, 0.5], ["F", "4g", 0.1891, 0.0647, 0], ["F", "4h", 0.1548, 0.8177, 0.5]], "relaxed_in": "r²SCAN+U (U = 2.4 eV on Ni)", "starting_structure": "a calculated one from the Alexandria database"}, "ground_state": {"method": "r²SCAN+U", "program": "dft", "energy_above_hull_meV_per_atom": 0, "magnetic_order": "antiferromagnetic", "kind_of_order_is_decided_in_this_method": false}, "notes_on_the_results": {"notes": ["The zone's boundary is listed only where a wave doubles the cell. The softest mode there has 71% of its kinetic energy on Ag, 17% on F and 12% on Ni, and moves the atoms mostly along c. Ag moves furthest.", "The spectrum has no gap wider than 6 cm⁻¹.", "The forces are those of its calculated antiferromagnetic order at 0 K.", "The remaining notes are on the crystal's structure and ground state.", "The magnetic order is undecided, since the lowest states are too close to rank with confidence."]}, "run_times": {"this_property": ["r²SCAN+U single point, 85 runs (spin-polarised): from 16 s (14 atoms, 128 k-points) to 3.0 min (56 atoms, 32 k-points) on 16 vCPUs (AMD EPYC), summing to 1.8 h.", "PBEsol+U single point, 2 runs (14 atoms, spin-polarised): 15 s (48 k-points) and 36 s (192 k-points) on 4 vCPUs (AMD EPYC).", "PBEsol+U relaxation, 2 runs (14 atoms, spin-polarised): 16 s (216 k-points, 2 steps) and 24 s (120 k-points, 8 steps) on 16 vCPUs (AMD EPYC).", "PBEsol+U single point with band energies, 2 runs (14 atoms, 216 k-points, spin-polarised): 13 s (bands at 19 k-points) and 28 s (bands at 171 k-points) on 16 vCPUs (AMD EPYC).", "PBEsol+U DFPT permittivity and Born charges with their ground state (14 atoms, 120 k-points, further k-points of its own for the field's response, spin-polarised): 80 s on 16 vCPUs (AMD EPYC).", "phonopy, phonon spectrum and thermal properties from given force constants (14 atoms): 3 s on 4 vCPUs (AMD EPYC).", "phonopy, phonon density of states from given force constants (14 atoms): 2 s on 4 vCPUs (AMD EPYC).", "phonopy, phonon dispersion from given force constants (14 atoms): 1 s on 4 vCPUs (AMD EPYC).", "Together these used 30 vCPU-hours."]}}